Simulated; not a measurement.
{"formula": "Na2AgF6", "space_group": "P2_1/c", "property": "band gap and magnetic moments under pressure", "method": {"name": "r²SCAN, from cells of slightly less and more volume with the shape and atoms relaxed, at 0 K", "program": "dft", "known_error": "In our tests of r²SCAN on nine mostly stiff crystals without moments, the gap's dE/d ln V was on average 1.0 eV from the measured one and its dE/dP 7 meV per GPa, though a soft crystal's error per GPa can be many times that, and those tests say nothing of a magnet's slopes."}, "notes": ["The remaining notes are on the crystal's structure and ground state.", "r²SCAN can choose the wrong magnetic order, or give one to a crystal that really has none."], "caution": "Some of these results are doubtful; see the notes after them.", "values": {"gap_slope_with_pressure_meV_per_GPa": 31.2, "gap_slope_with_log_volume_eV": -0.62, "least_direct_gap_slope_with_log_volume_eV": -0.62, "log_moment_slope_with_log_volume": 0.05, "hydrostatic_bulk_modulus_GPa": 19.8}, "structure": {"cell": {"a": 5.716, "b": 5.689, "c": 8.85, "beta": 118.27}, "sites": [["Na", "4e", 0.3311, 0.0879, 0.7806], ["Ag", "2a", 0, 0, 0], ["F", "4e", 0.0505, 0.0828, 0.2226], ["F", "4e", 0.237, 0.7333, 0.0937], ["F", "4e", 0.3469, 0.1861, 0.0549]], "relaxed_in": "r²SCAN", "starting_structure": "a calculated one from the Alexandria database"}, "ground_state": {"method": "r²SCAN", "program": "dft", "energy_above_hull_meV_per_atom": 4, "band_gap_eV": 0.86, "magnetic_order": "antiferromagnetic", "kind_of_order_is_decided_in_this_method": false}, "notes_on_the_results": {"notes": ["With 2% less and more volume (steps of 0.02 in ln V), and the shape and atoms relaxed, in the same magnetic order, the pressure changes by +0.42 and −0.37 GPa, which is a bulk modulus of 19.8 GPa. Each 1% of volume changes a by 0.27%, b by 0.32% and c by 0.42%, and the angles too.", "The r²SCAN gap changes by +13 meV when squeezed and by −12 meV when stretched, so dE/d ln V is −0.62 eV and dE/dP is 31.2 meV per GPa.", "The gap stays direct, so the least direct gap has nearly the same slope.", "The integral of the spin density's size, which is 0.12 μB per atom, changes by −0.10% when squeezed and by +0.09% when stretched, so d ln m/d ln V is 0.05.", "A slope of under 1 eV in the volume is within the method's error, so even its sign is unsure.", "The remaining notes are on the crystal's structure and ground state.", "Learned potentials relaxed some other structures of this formula and put them higher, and DFT didn't calculate them, so one may still be lower.", "The magnetic order is undecided, since the lowest states are too close to rank with confidence.", "The gap depends on the order: in r²SCAN and on the same k-points, another state, with a net moment of 1.0 μB per formula unit, has a gap that is 0.08 eV narrower.", "Without a U, the gap in r²SCAN of a compound with moments on an open d shell can be several times too narrow."]}, "run_times": {"this_property": ["r²SCAN relaxation in a fixed cell, 11 runs (36 atoms, 75 k-points, spin-polarised): from 69 s (5 steps) to 6.1 min (6 steps) on 16 vCPUs (Intel Xeon), summing to 22 min.", "r²SCAN single point with band energies, 3 runs (36 atoms, 75 k-points, spin-polarised): from 48 s (bands at 50 k-points) to 86 s (bands at 46 k-points) on 16 vCPUs (Intel Xeon), summing to 3.5 min.", "Together these used 6.8 vCPU-hours."]}}